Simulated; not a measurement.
{"formula": "Ti3Mn2RuSi3", "space_group": "Amm2", "property": "Mössbauer parameters", "of": {"nucleus": "99Ru"}, "method": {"name": "r²SCAN", "program": "dft", "known_error": "In our tests its isomer shifts missed 11 measured ones by 0.06 mm/s on average, of a range of 1.9."}, "notes": ["The parameters are for atoms at rest. Velocities are for the γ ray of 89.4 keV. The coupling is eQVzz, for the excited level's tabulated quadrupole moment Q of +231 mb (Stone, IAEA, INDC(NDS)-0833, 2021).", "The hyperfine field rests on the calculated magnetic order, leaves out its orbital and dipolar parts, which can be as large, and isn't given as a value. In our tests on two oxides, with parallel spins, it was 0.9 and 2.9 times the measured one.", "The isomer shift is against Ru metal, from the density at the nucleus by a straight line that is fitted to the measured shifts of 11 sites. Four of those are complex ions, which we calculated in salts of our own choice. We haven't compared this nucleus's calculated couplings with measured ones.", "The gradients are those of the magnetic state, whose order, uneven filling of the orbitals or slight distortion can give a site a gradient or an asymmetry that the structure's symmetry forbids.", "The remaining notes are on the crystal's structure and ground state.", "r²SCAN can give a metal moments that are too large, or that the real one lacks, and can choose the wrong order."], "values": {"sites": {"Ru": {"isomer_shift_mm_per_s": -0.18, "quadrupole_coupling_mm_per_s": 0.87, "Vzz_1e21_V_per_m2": 11.2, "asymmetry": 0.17, "Vzz_axis": "along a", "contact_hyperfine_field_T": null}}}, "structure": {"cell": {"a": 3.369, "b": 11.249, "c": 6.54}, "sites": [["Ti", "2a", 0, 0, 0], ["Ti", "4d", 0, 0.2084, 0.3851], ["Mn", "4e", 0.5, 0.1286, 0.7194], ["Ru", "2b", 0.5, 0, 0.3433], ["Si", "2a", 0, 0, 0.5993], ["Si", "4e", 0.5, 0.1659, 0.091]], "relaxed_in": "r²SCAN", "starting_structure": "a calculated one from the Open Quantum Materials Database"}, "ground_state": {"method": "r²SCAN", "program": "dft", "energy_above_hull_meV_per_atom": 30, "magnetic_order": "ferrimagnetic"}, "notes_on_the_results": {"notes": ["At Ru the calculation gives a contact hyperfine field of size 3.3 T.", "By Löwdin's projections, Ru's d orbitals hold 7.49 electrons, and dxy + dx²−y² − (dxz + dyz)/2 − dz² is +0.03, with z along the axis of Vzz. These counts move charge from anions to cations, so they compare only between sites with like neighbours, and to about 0.03 electron. A positive imbalance makes Vzz more positive, but uneven p orbitals, which aren't counted, often outweigh it."]}, "run_times": {"this_property": ["r²SCAN single point with electric field gradients, 2 runs (18 atoms, spin-polarised): 2.1 min (396 k-points) and 3.9 min (728 k-points) on 16 vCPUs (AMD EPYC).", "r²SCAN single point (18 atoms, 396 k-points, spin-polarised): 2.3 min on 16 vCPUs (AMD EPYC).", "Together these used 2.2 vCPU-hours."]}}